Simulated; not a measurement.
{"formula": "Mg4AgGa5", "space_group": "P4/mmm", "property": "Bader charges", "method": {"name": "r²SCAN, with Bader's analysis of the density", "program": "our DFT code", "known_error": "In our tests on over 100 crystals, our DFT code's and VASP's mean charges of an element differed by 0.01 e in the median, and by about 0.3 e at most, in perchlorates, where our DFT code's match a calculation with all the electrons."}, "notes": ["Sites are numbered by element in the order of the structure's list, and are given only where an element's atoms differ by 0.05 e or more.", "A Bader charge is not an oxidation state: in a salt it's usually smaller, and in an alloy it also counts how the atoms share the space.", "Our own script averages the atoms' charges, and gives any maximum of the density on a bond between two like atoms of a non-metal or metalloid to those atoms.", "Electrons between the atoms, as in an electride, count as an atom's unless the density has a maximum there."], "caution": "The crystal's structure or ground state is in some doubt; see the notes after the results.", "values": {"mean_charges_e": {"Mg": 1.52, "Ag": -0.19, "Ga": -1.18}, "charges_of_unlike_sites_e": {"Ga1": -1.52, "Ga2": -0.66, "Ga3": -1.52}, "mean_basin_volumes_Å3": {"Mg": 6.6, "Ag": 18.2, "Ga": 27.0}}, "structure": {"cell": {"a": 2.978, "c": 20.305}, "sites": [["Mg", "2g", 0, 0, 0.1969], ["Mg", "2g", 0, 0, 0.3991], ["Ag", "1a", 0, 0, 0], ["Ga", "1d", 0.5, 0.5, 0.5], ["Ga", "2h", 0.5, 0.5, 0.0953], ["Ga", "2h", 0.5, 0.5, 0.2979]], "relaxed_in": "r²SCAN", "starting_structure": "a calculated one from the Alexandria database"}, "ground_state": {"method": "r²SCAN", "program": "our DFT code", "energy_above_hull_meV_per_atom": 77, "magnetic_order": "none"}, "notes_on_the_results": {"notes": ["The remaining notes are on the crystal's structure and ground state.", "The crystal's relaxation moved far from the starting structure."]}, "run_times": {"this_property": ["Our DFT code, r²SCAN single point with Bader charges (10 atoms, 576 k-points): 20 s on 4 vCPUs (AMD EPYC)."]}}